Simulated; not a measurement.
{"formula": "NaPuCl4", "space_group": "P4/mmm", "property": "refractive index and optical absorption", "method": {"name": "r²SCAN+rVV10 by independent particles, moved to HSE06's gap, without excitons, local fields, phonons or spin–orbit coupling", "program": "dft", "known_error": "In our test on PbTe, whose gap spin–orbit coupling nearly closes, this method falsely made it a solar cell of 28% efficiency."}, "notes": ["Spin–orbit coupling, which is left out, splits a partly filled f shell, and may change the gap and this spectrum markedly.", "The onsets share the error of HSE06's gap. We have no test on such magnets, and in our tests on four magnetic dioxides of actinides HSE06 missed the measured gap by 0.3 eV on average.", "The remaining notes are on the crystal's structure and ground state.", "A partly filled 5f shell has several states in r²SCAN, and a calculation can end in one that is up to 0.1 eV per atom above the lowest, with another gap and another ranking of the magnetic orders.", "r²SCAN puts the filled 5f levels of plutonium too high and the empty ones too low, so the real gap may be much wider than r²SCAN's, as it was by 1.5 to 2 eV in our tests of three dioxides.", "With spin–orbit coupling a gap in r²SCAN+rVV10 is usually too narrow, so it needn't be nearer the real one than the gap without.", "r²SCAN+rVV10 can choose the wrong magnetic order, or give one to a crystal that really has none."], "caution": "Some of these results are doubtful; see the notes after them.", "structure": {"cell": {"a": 4.697, "c": 6.763}, "sites": [["Na", "1a", 0, 0, 0], ["Pu", "1d", 0.5, 0.5, 0.5], ["Cl", "4i", 0, 0.5, 0.2587]], "relaxed_in": "r²SCAN+rVV10", "starting_structure": "a calculated one from the Alexandria database"}, "values": {"refractive_index_at_long_wavelengths": 1.76, "electronic_permittivity": 3.09, "refractive_index_at_589_nm": 1.78, "refractive_index_at_589_nm_by_polarisation": {"across c": 1.79, "along c": 1.76}, "birefringence_at_long_wavelengths": 0.022, "birefringence_at_589_nm": 0.027, "abbe_number": 40, "onset_of_direct_absorption_at_1_per_μm_eV": 3.32, "onset_above_band_gap_eV": 0.23, "onset_of_direct_absorption_at_10_per_μm_eV": 5.76, "direct_absorption_at_589_nm_per_μm": 0, "efficiency_of_an_ideal_solar_cell_0.5_μm_thick_by_direct_absorption_percent": 1.3}, "ground_state": {"method": "r²SCAN+rVV10", "program": "dft", "energy_above_hull_meV_per_atom": 37, "magnetic_order": "ferromagnetic", "kind_of_order_is_decided_in_this_method": false}, "notes_on_the_results": {"notes": ["Spin–orbit coupling takes much of r²SCAN+rVV10's gap, so this spectrum, which lacks it, may be far from the real one.", "Every transition is moved up by 2.61 eV, which makes the least direct gap 3.30 eV, as in HSE06. The band gap in HSE06 is 3.09 eV, and without phonons nothing is absorbed between the two.", "The transition across r²SCAN+rVV10's least direct gap, at X, is forbidden or nearly so: its Kane energy 2|p|²/m is under 0.01 eV. No transition at that point up to 3.0 eV higher has a mean Kane energy of 1 eV.", "Some polarisation reaches 1 per μm at 3.30 eV, and each has done so by 5.28 eV. But they don't all reach it at once until 5.65 eV. By axis, it is first reached at 3.31 eV across c and 5.28 eV along c.", "Up to 10 eV, the mean ε₂, smoothed by 0.1 eV, has peaks of 0.22 at 4.1 eV, 1.0 at 6.3 eV, 1.1 at 7.3 eV and 2.3 at 8.4 eV.", "Sunlight (AM1.5G) offers 1.4 mA/cm² above the band gap of 3.09 eV, of which a film 500 nm thick on a mirror, with no reflection at its front, absorbs 0.5 by direct transitions. With only the radiative loss of a perfect absorber with that gap, a film's efficiency would be 1.3%. That is as uncertain as the absorption near the edge.", "The shift exceeds the gap that it corrects, so the strength of the absorption near the edge is uncertain. Where that absorption is strong, the index is uncertain too, even at long wavelengths. In a magnet one shift for all transitions is crude, and those within an ion's own shell, which colour many such crystals, are missing. Its magnetic order, with its orbitals, has less symmetry than the given structure, and so adds to any difference between polarisations. Domains, or warmth, would average that part out. With Pu, spin–orbit coupling could lower the edge by anything from almost nothing to about 1.2 eV, and no value from this spectrum is corrected for that. If p, d or f levels of Pu form a band edge, spin–orbit coupling mixes them, which can brighten a weak or forbidden transition, though not one that parity forbids, and can shrink the spread between polarisations. r²SCAN+rVV10 misplaces the f levels of Pu, so the transitions from or to them are unreliable.", "The order of its spins splits polarisations that the given structure makes alike, so the spread of the onsets is unsure, and the birefringence may owe something to that order.", "The remaining notes are on the crystal's structure and ground state.", "The ground state's moments on plutonium are the spins alone, without the orbital moments that spin–orbit coupling brings. The real moments on plutonium, and their order, may be quite different, or they may vanish.", "The magnetic order is undecided, since the lowest states are too close to rank with confidence.", "The gap depends on the order: in r²SCAN+rVV10 and on the same k-points, another state, with opposed spins and no net moment, has a gap that is 0.18 eV wider.", "A distortion to a lower symmetry strains the crystal by up to 0.9%, which is averaged out in the structure that is given."]}, "run_times": {"this_property": ["HSE06 single point with band energies, 2 runs (6 atoms, 75 k-points, bands at 7 k-points, spin-polarised): 2.9 to 3.9 min each on 16 vCPUs (Intel Xeon).", "PBEsol+U single point, 2 runs (6 atoms, 24 k-points, spin-polarised): 7 to 10 s each on 4 vCPUs (Intel Xeon).", "PBEsol+U search for the lowest filling of the orbitals (6 atoms, 24 k-points, spin-polarised, light settings): 67 s on 4 vCPUs (Intel Xeon).", "r²SCAN+rVV10 single point with independent-particle optics, 2 runs (6 atoms, 240 k-points, spin-polarised): 2.6 min (1 k-point for the optics, 22 empty bands) and 22 min (40 empty bands, k·p interpolation between the k-points) on 4 vCPUs (Intel Xeon).", "Together these used 3.5 vCPU-hours."]}}